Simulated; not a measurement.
{"formula": "MgPuF5", "space_group": "C2/c", "property": "band gap", "method": {"name": "HSE06, without phonons or spin–orbit coupling", "program": "dft", "known_error": "We have no test on such magnets, and in our tests on four magnetic dioxides of actinides HSE06 missed the measured gap by 0.3 eV on average."}, "notes": ["Spin–orbit coupling, which is left out, splits a partly filled f shell, and may change this gap markedly.", "Coordinates of k are in the reciprocal axes of the conventional cell.", "The remaining notes are on the crystal's structure and ground state.", "A partly filled 5f shell has several states in r²SCAN, and a calculation can end in one that is up to 0.1 eV per atom above the lowest, with another gap and another ranking of the magnetic orders.", "r²SCAN puts the filled 5f levels of plutonium too high and the empty ones too low, so the real gap may be much wider than r²SCAN's, as it was by 1.5 to 2 eV in our tests of three dioxides.", "r²SCAN can choose the wrong magnetic order, or give one to a crystal that really has none."], "caution": "The crystal's structure or ground state is in some doubt; see the notes after the results.", "structure": {"cell": {"a": 9.215, "b": 6.605, "c": 7.802, "beta": 115.57}, "sites": [["Mg", "4a", 0, 0, 0], ["Pu", "4e", 0, 0.447, 0.25], ["F", "4e", 0, 0.0813, 0.25], ["F", "8f", 0.0144, 0.3004, 0.9726], ["F", "8f", 0.2328, 0.0264, 0.6227]], "relaxed_in": "r²SCAN", "starting_structure": "a calculated one from the Alexandria database"}, "values": {"band_gap_eV": 3.88, "gap_type": "direct", "valence_top_at": "zone-boundary point k = (0.5, 0.5, 0)", "conduction_bottom_at": "zone-boundary point k = (0.5, 0.5, 0)", "least_direct_gap_eV": 3.88, "band_gap_with_spin_orbit_eV": null}, "ground_state": {"method": "r²SCAN", "program": "dft", "energy_above_hull_meV_per_atom": 93, "band_gap_eV": 1.21, "band_gap_with_spin_orbit_eV": 1.0, "magnetic_order": "antiferromagnetic"}, "notes_on_the_results": {"notes": ["The valence bands are as high at Γ, to within 0.01 eV.", "HSE06 with spin–orbit coupling isn't set up here for magnets. The change that the coupling makes in r²SCAN would leave a gap of 3.68 eV, but what it does to this partly filled shell there needn't hold in HSE06.", "The remaining notes are on the crystal's structure and ground state.", "The ground state's moments on plutonium are the spins alone, without the orbital moments that spin–orbit coupling brings. The real moments on plutonium, and their order, may be quite different, or they may vanish."]}, "run_times": {"this_property": ["HSE06 single point with band energies, 2 runs (14 atoms, 45 k-points, bands at 7 k-points, spin-polarised): 4.9 to 5.5 min each on 16 vCPUs.", "PBEsol+U single point, 2 runs (14 atoms, 12 k-points, spin-polarised): 16 to 21 s each on 4 vCPUs (Intel Xeon).", "PBEsol+U search for the lowest filling of the orbitals (14 atoms, 12 k-points, spin-polarised, light settings): 53 s on 4 vCPUs (Intel Xeon).", "Together these used 2.9 vCPU-hours."]}}